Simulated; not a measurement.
{"formula": "YCo3B2", "space_group": "P6/mmm", "property": "phonon-limited electrical resistivity", "method": {"name": "An attempt at harmonic phonons and their coupling to each spin's electrons by linear response in PBEsol, without spin–orbit coupling", "program": "dft", "known_error": "It leaves out magnons and disorder of the spins, and in our tests it gave 0.24 to 0.79 times the measured resistivities of seven magnets that are ordered at 300 K, and Fe's current a polarisation of 21%, against 77% measured in a film (arXiv:2412.20531)."}, "notes": ["It's in PBEsol since we don't run r²SCAN's linear response on magnets.", "The remaining notes are on the crystal's structure and ground state.", "r²SCAN puts the magnetic metals Cr, Fe and Co too low in energy beside many of their compounds, so one that has been made can seem unstable, most of all where that element is among its competing phases.", "r²SCAN can give a metal moments that are too large, or that the real one lacks, and can choose the wrong order."], "structure": {"cell": {"a": 5.032, "c": 2.942}, "sites": [["Y", "1a", 0, 0, 0], ["Co", "3g", 0.5, 0, 0.5], ["B", "2c", "1/3", "2/3", 0]], "relaxed_in": "r²SCAN", "starting_structure": "a measured one from the Crystallography Open Database"}, "values": {"resistivity_300K_microohm_cm": null}, "ground_state": {"method": "r²SCAN", "program": "dft", "energy_above_hull_meV_per_atom": 34, "magnetic_order": "antiferromagnetic"}, "notes_on_the_results": {"notes": ["No value is given. PBEsol loses its moments, so the response would be of another state than the ground state's. Either state may be the real one."]}, "run_times": {"this_property": ["PBEsol single point, 2 runs (12 atoms): 7 s (72 k-points, spin-polarised) and 16 s (672 k-points) on 4 vCPUs (AMD EPYC).", "PBEsol single point (12 atoms, 672 k-points, spin-polarised): 10 s on 16 vCPUs (AMD EPYC).", "PBEsol relaxation (12 atoms, 270 k-points, 8 steps): 31 s on 4 vCPUs (AMD EPYC).", "Together these used 6.3 vCPU-minutes."]}}